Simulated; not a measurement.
{"formula": "Ta4NbW", "space_group": "P4/mmm", "property": "electron–phonon coupling and superconductivity", "method": {"name": "Harmonic phonons and their coupling to the electrons by linear response in PBEsol, with spin–orbit coupling, and then the isotropic Eliashberg equations, with an assumed μ* of 0.13, the conventional value (arXiv:cond-mat/9604124), which we take at the phonons' root mean square energy", "program": "dft", "known_error": "In our tests on 11 heavy superconductors it gave 0.4 to 3.4 times the measured transition temperatures, and typically 0.8 times."}, "notes": ["The mesh of phonons stands for a supercell 13 Å wide. The electrons' smearing of 0.4 eV, with which the phonons were calculated, can hide a weak charge-density wave. For the sums over the Fermi surface, the phonons and their coupling were interpolated onto a much denser mesh.", "Our own script gets the gap at 0 K, which is Δ and not 2Δ, from the isotropic transition by Mitrović's fit, the coherence length from that gap, and the penetration depth from λ and the plasma energy, as means over directions for a crystal without defects.", "It's in PBEsol since we don't run r²SCAN's linear response with spin–orbit coupling."], "caution": "Some of these results are doubtful; see the notes after them.", "structure": {"cell": {"a": 3.268, "c": 9.896}, "sites": [["Ta", "2g", 0, 0, 0.3411], ["Ta", "2h", 0.5, 0.5, 0.1662], ["Nb", "1a", 0, 0, 0], ["W", "1d", 0.5, 0.5, 0.5]], "relaxed_in": "r²SCAN", "starting_structure": "a calculated one from the Alexandria database"}, "values": {"electron_phonon_coupling_lambda": 0.68, "lambda_by_the_element_that_moves": {"Ta": 0.47, "Nb": 0.11, "W": 0.1}, "three_lowest_branches_share_of_lambda_percent": 27, "most_strongly_coupled_share_of_the_zone_that_gives_half_of_lambda_percent": 46, "superconducting_temperature_K": 3.8, "superconducting_temperature_at_other_mu_star_K": {"0.10": 5.2, "0.16": 2.6}, "superconducting_temperature_anisotropic_K": 3.9, "superconducting_temperature_by_mcmillans_formula_K": 4.1, "superconducting_temperature_by_allen_and_dynes_formula_K": 4.2, "superconducting_gap_meV": 0.59, "gap_spread_percent": 35, "london_penetration_depth_nm": 36, "coherence_length_nm": 120, "sommerfeld_coefficient_with_phonon_enhancement_mJ_per_K2_per_mol_of_formula_units": 26, "states_of_both_spins_at_fermi_level_per_eV_per_atom": 1.08, "plasma_energy_eV": 7.1, "root_mean_square_fermi_speed_1e6_m_per_s": 0.55, "coupling_weighted_logarithmic_mean_phonon_energy_meV": 14, "coupling_weighted_root_mean_square_phonon_energy_meV": 16, "lambda_times_mean_square_phonon_energy_meV2": 180, "phonon_energy_below_which_half_of_lambda_lies_meV": 15, "highest_phonon_energy_meV": 26}, "ground_state": {"method": "r²SCAN", "program": "dft", "energy_above_hull_meV_per_atom": 11, "magnetic_order": "none"}, "notes_on_the_results": {"notes": ["The values aren't for the structure given, but for the one to which it relaxes again in PBEsol without spin–orbit coupling, where its volume is 2.1% smaller.", "The anisotropic transition temperature is from equations that let the gap vary over the Fermi surface, and follow the density of states away from the Fermi level. At a quarter of that temperature, the middle 90% of the states at the Fermi level have gaps of 0.47 to 0.68 meV, a spread of 35% of their mean.", "With an eighth of the points on the mesh for the Fermi surface, λ comes out within 1%, and the transition within 0.1 K. The full mesh's density of states is within 3% of the converged one. The phonons' own mesh wasn't refined. At q = (0, 0, 0.5), q = (0.5, 0, 0.5) and q = (0.5, 0.5, 0.5) in the reciprocal axes of the cell that is given, where a distortion would double the primitive cell, the phonons are merely interpolated, so an instability there could be missed."]}, "run_times": {"this_property": ["PBEsol single point, 2 runs (6 atoms): 5 s (100 k-points) and 12 s (864 k-points) on 4 vCPUs (Intel Xeon).", "PBEsol relaxation (6 atoms, 384 k-points, 5 steps): 12 s on 4 vCPUs (Intel Xeon).", "PBEsol+SOC DFPT electron–phonon coupling with its ground state, Boltzmann resistivity and Eliashberg equations (6 atoms, 432 k-points, 16-point q-mesh, 8,192-point fine k- and q-mesh): 66 min on 60 vCPUs (Intel Xeon).", "Together these used 67 vCPU-hours."]}}